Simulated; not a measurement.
{"formula": "RbGeIO6", "space_group": "P312", "property": "quasiparticle band gap", "method": {"name": "G₀W₀ from r²SCAN, without phonons or spin–orbit coupling, but for the values that name the coupling", "program": "dft", "known_error": "In our tests on 25 oxides such as SnO₂, CaO and LaAlO₃, G₀W₀ from r²SCAN missed 12 measured band gaps by 0.4 eV on average, either way, and lay 0.3 above 13 edges of absorption."}, "notes": ["For the gap with spin–orbit coupling, each band edge is moved as the coupling moves it in r²SCAN.", "Excitons absorb light below this gap: by some tens of meV in a covalent semiconductor, by up to several tenths of an eV in an oxide, and by 1 to 4 eV where molecular ions or separate groups, such as NO₂⁻ or VO₄³⁻, hold them.", "The DFT code gives the quasiparticle levels, and our own scripts extrapolate them in plane waves and k-points and interpolate them onto a denser mesh of k-points.", "Coordinates of k are in the reciprocal axes of the conventional cell."], "caution": "Some of these results are doubtful; see the notes after them.", "structure": {"cell": {"a": 5.035, "c": 6.434}, "sites": [["Rb", "1a", 0, 0, 0], ["Ge", "1d", "1/3", "2/3", 0.5], ["I", "1f", "2/3", "1/3", 0.5], ["O", "6l", 0.3835, 0.002, 0.6663]], "relaxed_in": "r²SCAN", "starting_structure": "a calculated one from the Materials Project"}, "values": {"band_gap_eV": 5.66, "gap_type": "indirect", "valence_top_at": "near k = (0.33, 0.33, 0.33)", "conduction_bottom_at": "Γ", "least_direct_gap_eV": 5.8, "least_direct_gap_at": "Γ", "numerical_error_eV": 0.06, "quasiparticle_weight_at_valence_top": 0.78, "quasiparticle_weight_at_conduction_bottom": 0.83, "gap_between_the_same_states_in_r²SCAN_eV": 3.47, "gap_between_the_same_states_with_bare_exchange_eV": 13.1, "band_gap_with_spin_orbit_eV": 5.66, "least_direct_gap_with_spin_orbit_eV": 5.8}, "ground_state": {"method": "r²SCAN", "program": "dft", "energy_above_hull_meV_per_atom": 19, "band_gap_eV": 3.45, "band_gap_with_spin_orbit_eV": 3.45, "magnetic_order": "none"}, "notes_on_the_results": {"notes": ["In r²SCAN the valence-band top is at a point near k = (0.5, −0.25, 0.43), where G₀W₀'s band is too near its own top to tell which is higher.", "On 48 k-points, with the screening and the empty bands cut off at 100 eV, G₀W₀'s gap is an unconverged 5.67 eV. Extrapolating the mesh, from 24 and 48 points, changes that by −0.04 eV. Extrapolating the basis, by runs with harder PAW files and cutoffs of up to 260 eV on a coarser mesh, and by a remainder that is fitted to higher cutoffs in small cells, changes it by +0.03 eV. An edge lies between the mesh's points, where the correction is interpolated. The numerical error is about ±0.06 eV, mostly from the basis.", "Spin–orbit coupling changes r²SCAN's gap by under 0.02 eV."]}, "run_times": {"this_property": ["G₀W₀@r²SCAN quasiparticle energies with their ground state, 6 runs (9 atoms): from 12 s (3 k-points, 359 bands, 100 eV screening cutoff) to 56 s (3 k-points, 1,382 bands, 260 eV screening cutoff) on 4 vCPUs (Intel Xeon), summing to 2.9 min.", "r²SCAN single point with band energies, 2 runs (9 atoms, 81 k-points): 5 s (bands at 2 k-points) and 13 s (bands at 9 k-points) on 4 vCPUs (Intel Xeon).", "r²SCAN+SOC single point with band energies (9 atoms, 81 k-points, with a search for the band edges over many further k-points): 16 s on 4 vCPUs (Intel Xeon 6975P-C).", "Together these used 14 vCPU-minutes."]}}